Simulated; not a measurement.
{"formula": "CrTaS4", "space_group": "P2/m", "property": "Bader charges", "method": {"name": "r²SCAN+rVV10, with Bader's analysis of the density", "program": "our DFT code", "known_error": "In our tests on over 100 crystals, our DFT code's and VASP's mean charges of an element differed by 0.01 e in the median, and by about 0.3 e at most, in perchlorates, where our DFT code's match a calculation with all the electrons."}, "notes": ["A Bader charge is not an oxidation state: in a salt it's usually smaller, and in an alloy it also counts how the atoms share the space.", "Our own script averages the atoms' charges, and gives any maximum of the density on a bond between two like atoms of a non-metal or metalloid to those atoms.", "Electrons between the atoms, as in an electride, count as an atom's unless the density has a maximum there.", "The values leave out spin–orbit coupling.", "The remaining notes are on the crystal's structure and ground state.", "r²SCAN+rVV10 can give a metal moments that are too large, or that the real one lacks, and can choose the wrong order."], "caution": "The crystal's structure or ground state is in some doubt; see the notes after the results.", "values": {"mean_charges_e": {"Cr": 1.38, "Ta": 2.21, "S": -0.9}, "mean_basin_volumes_Å3": {"Cr": 9.3, "Ta": 11.6, "S": 24.6}}, "structure": {"cell": {"a": 5.83, "b": 3.44, "c": 6.241, "beta": 107.82}, "sites": [["Cr", "1a", 0, 0, 0], ["Ta", "1e", 0.5, 0.5, 0], ["S", "2m", 0.2507, 0, 0.7572], ["S", "2n", 0.2375, 0.5, 0.2344]], "relaxed_in": "r²SCAN+rVV10", "starting_structure": "a calculated one from the Alexandria database"}, "ground_state": {"method": "r²SCAN+rVV10", "program": "our DFT code", "energy_above_hull_meV_per_atom": 12, "magnetic_order": "antiferromagnetic"}, "notes_on_the_results": {"notes": ["The remaining notes are on the crystal's structure and ground state.", "The crystal lies 12 meV per atom above another structure of this formula, one built by analogy in space group C2.", "The ground state's bands, in r²SCAN+rVV10, touch or overlap only slightly, and that functional can close a real gap."]}, "run_times": {"this_property": ["Our DFT code, r²SCAN+rVV10 single point with Bader charges (12 atoms, 384 k-points, spin-polarised): 26 s on 16 vCPUs (AMD EPYC)."]}}